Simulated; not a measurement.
{"formula": "Eu2(HPO3)3", "space_group": "P-1", "property": "magnetic ground state among collinear orders", "method": {"name": "r²SCAN", "program": "dft", "known_error": "On compounds whose moments are Eu's in our tests, it told rightly whether a magnet has a net moment or is an antiferromagnet in 40 of 65, gave a net moment to 25 of the 51 antiferromagnets, and gave moments to all 6 that have no magnetic order. Its competing phases and elements may have used any of our builds. Put on one zero, their energies agreed within 0.13 meV per atom in nine of ten, but about one magnetic run in fifty ended in another state."}, "notes": ["The moments are spins alone, and a site's is that within a sphere whose radius is about 0.4 of its atom's shortest bond.", "A label such as Eu1 counts that element's sites, in the structure's order.", "r²SCAN puts Eu's filled 4f levels too high, which narrows the gap of a compound of divalent Eu or closes it, and its volume can be 5% too small. It also binds trivalent Eu too weakly, by about 0.6 eV for each Eu atom beyond its usual error, in our test against measurement.", "Beside the open 4f shell of trivalent Ce, Eu or Yb, the gap in r²SCAN usually opens at the 4f levels, and was 4 to 8 times too narrow in our tests on five oxides."], "caution": "Some of these results are doubtful; see the notes after them.", "structure": {"cell": {"a": 7.089, "b": 8.22, "c": 9.294, "alpha": 71.44, "beta": 69.19, "gamma": 64.7}, "sites": [["Eu", "2i", 0.1673, 0.2697, 0.4059], ["Eu", "2i", 0.2226, 0.7456, 0.8123], ["H", "2i", 0.2332, 0.2401, 0.7994], ["H", "2i", 0.4334, 0.126, 0.9941], ["H", "2i", 0.4604, 0.6635, 0.3455], ["P", "2i", 0.0545, 0.231, 0.7752], ["P", "2i", 0.33, 0.2934, 0.044], ["P", "2i", 0.3693, 0.7829, 0.4504], ["O", "2i", 0.0238, 0.5983, 0.3491], ["O", "2i", 0.1012, 0.3048, 0.1439], ["O", "2i", 0.139, 0.0657, 0.6959], ["O", "2i", 0.1063, 0.7842, 0.0672], ["O", "2i", 0.1657, 0.747, 0.5658], ["O", "2i", 0.3396, 0.4397, 0.8969], ["O", "2i", 0.3229, 0.9767, 0.3572], ["O", "2i", 0.4448, 0.2893, 0.1582], ["O", "2i", 0.4777, 0.2699, 0.4459]], "relaxed_in": "r²SCAN", "starting_structure": "a calculated one from the Materials Project"}, "values": {"magnetic_order": "ferromagnetic", "kind_of_order_is_decided_in_this_method": false, "net_moment_μB_per_formula_unit": 12.0, "magnetisation_T": 0.62, "site_moments_μB": {"Eu1": 5.94, "Eu2": 5.92}, "list_of_orders": [{"order": "parallel spins", "energy_meV_per_magnetic_atom": 0}, {"order": "spins opposed in none of the Eu1–Eu2 pairs at 4.03 Å, all of the Eu1–Eu1 pairs at 4.08 Å, none at 5.29 Å and all of the Eu2–Eu2 pairs at 5.46 Å", "energy_meV_per_magnetic_atom": 0.4}, {"order": "spins opposed in none of the Eu1–Eu2 pairs at 4.03 Å, all of the Eu1–Eu1 pairs at 4.08 Å, none at 5.29 Å and none of the Eu2–Eu2 pairs at 5.46 Å", "energy_meV_per_magnetic_atom": 0.5}, {"order": "spins opposed in all of the Eu1–Eu2 pairs at 4.03 Å, none of the Eu1–Eu1 pairs at 4.08 Å, all at 5.29 Å and none of the Eu2–Eu2 pairs at 5.46 Å", "energy_meV_per_magnetic_atom": 0.9}]}, "ground_state": {"method": "r²SCAN", "program": "dft", "energy_above_hull_meV_per_atom": 61}, "notes_on_the_results": {"notes": ["By their coarse meshes of k-points, the list's energies can be several meV off.", "The lowest orders that were compared lie within 1 meV per magnetic atom of each other, so in this method the crystal would order only below about 10 K, if at all, unless other pairs of spins couple more strongly.", "Its Eu has a moment of about 6 μB, which marks it as trivalent, or nearly so. The real trivalent ion has no moment in its ground state, since its orbital moment, which is left out here, cancels its spin. r²SCAN also puts its one empty majority-spin 4f level at or just above the Fermi level, which closes any real gap or makes it far too narrow.", "The magnetic order is undecided, since the lowest states are too close to rank with confidence. One of them has opposed spins and no net moment, and the values are for another.", "This is the lowest state found from 34 collinear starts. The list's distances and energies, per Eu, are from rougher runs with fewer k-points, on the structure relaxed from parallel spins. With the full k-points, and relaxed only where that promised a gain, the best other state lies 0.5 meV per Eu higher. In the rougher runs, an opposed order at +1.7 meV per Eu has a gap in r²SCAN that is 0.11 eV wider than parallel spins'. The list leaves out further states, from +0.5 up."]}}